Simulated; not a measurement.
{"formula": "RuS2", "space_group": "Pa-3", "property": "point defect", "of": {"defect": "Ru vacancy"}, "method": {"name": "HSE06 supercell at one k-point, with the atoms held where r²SCAN left them after a search in PBEsol, and corrected for its size", "program": "VASP 6.6.1, with our DFT code for the band gap and the permittivities, and pydefect 0.10.1 for the correction", "known_error": "This sort of defect wasn't checked systematically, but donors' levels deeper than 0.1 eV were 0.3 eV from measured ones on average, and anion vacancies' 0.5 eV."}, "notes": ["VASP then ran HSE06 on six of the defect's structures and on the perfect cell, with the atoms held. Those are the states that were stable in r²SCAN or might become so, and the hybrid hasn't tested any other charge. The valence-band top is the perfect cell's highest level, moved by r²SCAN's step from its k-point to the true top, and the gap of 1.7 eV is HSE06's by our DFT code.", "Each charge's spin was chosen in PBEsol, at a k-point that splits degenerate levels, so a higher one may be the true one."], "caution": "Some of these results are doubtful; see the notes after them.", "structure": {"cell": {"a": 5.632}, "sites": [["Ru", "4a", 0, 0, 0], ["S", "8c", 0.3879, 0.3879, 0.3879]], "relaxed_in": "r²SCAN", "starting_structure": "a measured one from the Crystallography Open Database"}, "values": {"host_band_gap_eV": 1.73, "stable_charges": null, "transition_levels": [{"charges": "0/-1", "above_valence_band_eV": 0.82, "below_conduction_band_eV": 0.91}, {"charges": "-1/-2", "above_valence_band_eV": 1.11, "below_conduction_band_eV": 0.62}]}, "ground_state": {"method": "r²SCAN", "program": "our DFT code", "energy_above_hull_meV_per_atom": 0, "magnetic_order": "none"}, "notes_on_the_results": {"notes": ["Charges from +4 to −2 were calculated, in a supercell of 48 atoms whose images lie 9.8 Å apart. There, at one mean-value k-point, away from Γ, VASP relaxed 23 defect structures with PBEsol, and then, with r²SCAN, the best at each charge that the defect held. A relaxation stops, often at its first step in the second functional, once it is predicted to gain under 4 meV more in the first or 8 meV in the second, and that gain is counted. One that runs out of steps may have up to 50 meV left. The size correction (after Kumagai and Oba) uses a static permittivity of 17.5.", "The study in r²SCAN has these doubts. The energy at a charge of +2 turns on whether one of its orbitals shifts with a band edge from r²SCAN to HSE06, so neither that nor its levels are settled. The charge +1 misses being stable by 0.52 eV. But its hole is taken to move with the valence-band top from r²SCAN to HSE06, which adds 0.64 eV, while those at +2 aren't, in much the same structure. So it may be stable, and its energy and levels aren't settled. A separate search, for the crystal's doping limits, found this defect lower, with a formation energy at the valence-band top of −0.33 eV at a charge of +3. So which charges are stable isn't settled, nor is any level or energy that this undercuts. Two or more of the vacancy's holes can bond the anions around it in many ways, and the search began from few of those. In our tests on cations' vacancies a wider one lowered some states by over 1 eV, and changed the stable charges of 25 of 38, mostly by adding a positive one low in the gap. So at the charges that hold that many holes the energy may be too high, and a stable charge or a level may be missing or wrong. Whether a charge more positive than 0 is stable isn't known, since that turns on an energy that this method can't give. The hybrid ran only on its structures, so a level beside a charge of +3 isn't settled here either.", "A charge of +1, +2 or +3 isn't counted, since its last carriers may belong to the host, and stay near the defect only in so small a cell. But it may be a real state of the defect.", "As the Fermi level rises through the gap, the defect's charge seems to go from +3 to +2, then +1, then 0, then −1, then −2. (+3/+2) isn't settled, and came out 0.19 eV above the valence-band top and 1.54 eV below the conduction-band bottom. (+2/+1) isn't settled, and came out 0.54 eV above the valence-band top and 1.20 eV below the conduction-band bottom. (+1/0) isn't settled, and came out 0.65 eV above the valence-band top and 1.08 eV below the conduction-band bottom. (0/−1) lies 0.82 eV above the valence-band top and 0.91 eV below the conduction-band bottom. (−1/−2) lies 1.11 eV above the valence-band top and 0.62 eV below the conduction-band bottom.", "Counting from the valence-band top, the study from r²SCAN's energies, in the same gap, has (+2/0) at 0.80 eV; (0/−1) at 1.13 eV; (−1/−2) at 1.37 eV. Not all of that study's levels are settled.", "At a charge of 0, its 6 nearest S (at first 2.36 Å away) move about 0.05 Å outwards. At a charge of −1, with one unpaired electron, its 6 nearest S (at first 2.36 Å away) move about 0.05 Å outwards. At a charge of +1, with one unpaired electron, its 6 nearest S (at first 2.36 Å away) move about 0.05 Å outwards. At a charge of −2, its 6 nearest S (at first 2.36 Å away) move by under 0.05 Å on average. At a charge of +2, with two unpaired electrons and 71% of the atoms' spin on four Ru and two S, its 6 nearest S (at first 2.36 Å away) move about 0.1 Å outwards.", "At a charge of +3, HSE06 leaves a force of 0.9 eV/Å, net of any in the perfect cell, on an atom, so that state might gain up to some tenths of an eV by relaxing.", "This method has missed carriers that trap themselves on low-spin Co in its oxides, so it may miss one on Ru here, and a level near a band edge may in truth be deeper. That near the valence-band top, and at so high a charge, (+3/+2) may not lie in the gap at all, given the error of the correction for the cell's size.", "The remaining notes are on the crystal's structure and ground state.", "An estimate puts this formula's other structure higher. It rests on a stored DFT result in ABINIT's r²SCAN, shifted by a fit to the scale of our DFT code's r²SCAN. Only the shift depends on a structure that a learned potential relaxed.", "At its size, the gap in r²SCAN is typically 20 to 40% too narrow, by our tests, and can be under half the real one."]}, "run_times": {"this_property": ["Our DFT code, r²SCAN single point (12 atoms, 54 k-points): 6 s on 4 vCPUs (AMD EPYC).", "Our DFT code, HSE06 single point with band energies (12 atoms, 5×5×5 k-mesh, bands at 3 k-points): 54 s on 16 vCPUs (AMD EPYC).", "Our DFT code, r²SCAN single point with band energies (12 atoms, 5×5×5 k-mesh, bands at 4 k-points): 6 s on 4 vCPUs (AMD EPYC).", "Our DFT code, r²SCAN DFPT Γ-point phonons, permittivity and Born charges with their ground state (12 atoms, 128 k-points, further k-points of its own for the field's response): 30 s on 16 vCPUs (AMD EPYC).", "pydefect, finite-size charge corrections, 30 runs: 2 to 3 s each on 4 vCPUs (AMD EPYC), summing to 78 s.", "Its runs, timed or not, include those on the perfect crystal, and the semilocal search for the defect's structures."]}}